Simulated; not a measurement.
{"formula": "MgCdSn2As4", "space_group": "I-4", "property": "Seebeck coefficient against doping and temperature", "of": {"carriers": "holes"}, "method": {"name": "Boltzmann equation at a constant relaxation time, on r²SCAN's bands with spin–orbit coupling and without rVV10", "program": "The DFT code and BoltzTraP2 26.3.1", "known_error": "In our tests on 18 doped crystals with gaps under 1 eV in r²SCAN, it missed 76 measured coefficients by 24 μV/K in the median, and nine in ten by under 100."}, "notes": ["BoltzTraP2 interpolated the bands from 182 k-points that symmetry leaves distinct, and misses further points near the edges by about 3 meV.", "The undoped values hang on the gap, and the coefficient above all on the assumption that electrons and holes have the same relaxation time. At 300 and 600 K they hold only for a perfect crystal, since a real one's defects can outnumber so few carriers. At 300 K the coefficient can be tens of μV/K off, since the sums count no state over 18 kT from the Fermi level.", "Each mass is that of one parabolic band with as many holes and the same conductivity or Seebeck coefficient. Those are of the holes alone, and count the undoped crystal's own among them.", "The values without an axis are for grains of all orientations side by side.", "While one sign of carrier conducts, the coefficient depends on how the relaxation time changes with energy, and not on its length. The second set of values has scattering in proportion to the density of states, which in doped crystals missed measurements by more, nearly always falling short, and sometimes had the wrong sign.", "Doping only moves the Fermi level in the static crystal's bands, which is crude at 10²¹ per cm³. Phonon drag and polarons are left out, and whether the crystal can be so doped or so heated isn't calculated."], "caution": "Some of these results are doubtful; see the notes after them.", "structure": {"cell": {"a": 6.094, "c": 11.909}, "sites": [["Mg", "2a", 0, 0, 0], ["Cd", "2c", 0, 0.5, 0.25], ["Sn", "2b", 0, 0, 0.5], ["Sn", "2d", 0, 0.5, 0.75], ["As", "8g", 0.2469, 0.2521, 0.8765]], "relaxed_in": "r²SCAN+rVV10", "starting_structure": "a calculated one from the Open Quantum Materials Database"}, "values": {"net_doping_per_cm3": [1e+18, 1e+19, 1e+20, 1e+21], "seebeck_coefficient_microvolt_per_K": {"300 K": [448, 264, 120, 47], "600 K": [550, 387, 210, 88], "900 K": [-10, 432, 272, 121]}, "seebeck_coefficient_with_scattering_by_density_of_states_microvolt_per_K": {"300 K": [309, 145, 59, 17], "600 K": [-143, 257, 119, 35], "900 K": [-298, -178, 157, 54]}, "seebeck_coefficient_by_axis_microvolt_per_K": {"a": {"300 K": [461, 272, 119, 48], "600 K": [551, 389, 210, 89], "900 K": [-15, 432, 273, 121]}, "c": {"300 K": [426, 251, 122, 45], "600 K": [547, 384, 209, 86], "900 K": [1, 431, 271, 119]}}, "conductivity_over_relaxation_time_1e18_per_ohm_m_s": {"300 K": [0.057, 0.55, 4.9, 41], "600 K": [0.05, 0.48, 4.6, 40], "900 K": [0.16, 0.46, 4.3, 38]}, "conductivity_over_relaxation_time_by_axis_1e18_per_ohm_m_s": {"a": {"300 K": [0.053, 0.52, 4.8, 40], "600 K": [0.049, 0.47, 4.5, 39], "900 K": [0.16, 0.45, 4.2, 37]}, "c": {"300 K": [0.066, 0.59, 5.0, 42], "600 K": [0.053, 0.51, 4.8, 41], "900 K": [0.16, 0.47, 4.4, 39]}}, "undoped_seebeck_coefficient_microvolt_per_K": {"300 K": -658, "600 K": -319, "900 K": -202}, "undoped_seebeck_coefficient_with_scattering_by_density_of_states_microvolt_per_K": {"300 K": -815, "600 K": -389, "900 K": -246}, "undoped_seebeck_coefficient_by_axis_microvolt_per_K": {"a": {"300 K": -672, "600 K": -323, "900 K": -206}, "c": {"300 K": -630, "600 K": -312, "900 K": -195}}, "undoped_conductivity_over_relaxation_time_1e18_per_ohm_m_s": {"300 K": 6.5e-05, "600 K": 0.025, "900 K": 0.23}, "undoped_conductivity_over_relaxation_time_by_axis_1e18_per_ohm_m_s": {"a": {"300 K": 6.4e-05, "600 K": 0.025, "900 K": 0.23}, "c": {"300 K": 6.7e-05, "600 K": 0.025, "900 K": 0.23}}, "undoped_carriers_of_each_sign_per_cm3": {"300 K": 120000000000000.0, "600 K": 5.7e+16, "900 K": 6.3e+17}, "fermi_level_below_the_valence_band_top_eV": {"300 K": [-0.06, 0.01, 0.1, 0.32], "600 K": [-0.19, -0.07, 0.07, 0.3], "900 K": [-0.34, -0.18, 0.01, 0.28]}, "conductivity_mass_in_electron_masses": {"300 K": [0.49, 0.52, 0.58, 0.69], "600 K": [0.58, 0.58, 0.61, 0.71], "900 K": [0.64, 0.64, 0.66, 0.75]}, "seebeck_mass_in_electron_masses": {"300 K": [0.7, 0.76, 0.97, 1.6], "600 K": [1.0, 1.0, 1.1, 1.6], "900 K": [1.2, 1.2, 1.3, 1.5]}, "highest_power_factor_over_relaxation_time_1e10_W_per_m_K2_s": {"300 K": 8.9, "600 K": 31, "900 K": 55}, "doping_at_that_power_factor_per_cm3": {"300 K": 1e+21, "600 K": 1e+21, "900 K": 9e+20}, "seebeck_coefficient_at_that_power_factor_microvolt_per_K": {"300 K": 47, "600 K": 88, "900 K": 125}, "with_a_coefficient_of_at_least_100_microvolt_per_K": {"highest_power_factor_over_relaxation_time_1e10_W_per_m_K2_s": {"300 K": 7.3, "600 K": 30}, "doping_at_that_power_factor_per_cm3": {"300 K": 2e+20, "600 K": 7e+20}, "seebeck_coefficient_at_that_power_factor_microvolt_per_K": {"300 K": 100, "600 K": 101}}, "gap_of_these_bands_eV": 0.49}, "ground_state": {"method": "r²SCAN+rVV10", "program": "dft", "energy_above_hull_meV_per_atom": 0, "magnetic_order": "none"}, "notes_on_the_results": {"notes": ["The undoped crystal's own electrons and holes change the coefficient by 10 μV/K or more up to 10¹⁸ per cm³ at 600 K and up to 10¹⁹ at 900 K, and the second set's often at heavier doping and lower temperature too. Those values, of which some even have their sign reversed, hang on the gap, and on giving electrons and holes the same relaxation time. r²SCAN usually makes a gap too narrow. HSE06 gives these bands a gap of 0.80 eV.", "The bands have a gap of 0.49 eV, against a gap of 0.57 eV without spin–orbit coupling.", "Within 0.3 eV of their top, the valence bands have maxima at Γ (one valley).", "The highest power factor is sought among the dopings of 10¹⁷ to 10²¹ per cm³ that give the coefficient the carriers' own sign, and leave the Fermi level within 0.5 eV of the gap. At 300 and 600 K it is still rising at one of those limits. At 300 and 600 K its coefficient is under 100 μV/K in size, so the carriers' own conduction of heat would leave a poor thermoelectric.", "The remaining notes are on the crystal's structure and ground state.", "At its size, the gap in r²SCAN+rVV10 is typically 20 to 40% too narrow, by our tests, and can be under half the real one."]}, "run_times": {"this_property": ["r²SCAN single point, 2 runs (8 atoms): 11 s (4×4×4 k-mesh) and 19 s (200 k-points) on 4 vCPUs (AMD EPYC).", "r²SCAN single point with band energies, 2 runs (8 atoms, 5×5×5 k-mesh): 12 s (bands at 3 k-points) and 30 s (bands at 97 k-points) on 4 vCPUs (AMD EPYC).", "r²SCAN+SOC single point with band energies, 4 runs (8 atoms, 5×5×5 k-mesh): from 21 s (bands at 21 k-points) to 38 s (bands at 80 k-points) on 16 vCPUs (AMD EPYC), summing to 2.1 min.", "BoltzTraP2, band interpolation and Boltzmann transport (8 atoms, 12 bands, 182 irreducible k-points): 14 s on 4 vCPUs (AMD EPYC).", "BoltzTraP2, band interpolation and search for valleys (8 atoms, 12 bands, 182 irreducible k-points): 11 s on 4 vCPUs (AMD EPYC).", "Together these used 40 vCPU-minutes."]}}